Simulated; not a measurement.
{"formula": "BiInSe", "space_group": "Pnma", "property": "pair of antisites", "of": {"defect": "Bi and In on each other's sites", "charge": 0}, "method": {"name": "r²SCAN+rVV10 supercell, relaxed in a fixed cell", "program": "dft", "known_error": "It wasn't checked against measurement; in our tests larger cells changed it by up to 0.52 eV, and may change it by more where the two atoms aren't neighbours or leave their sites."}, "notes": ["Two nearby atoms of unlike elements, from among Bi and In, were exchanged in a supercell of 72 atoms that repeats every 10.1 Å, and all atoms were relaxed in the fixed cell.", "Only the neutral defect was calculated, though in a crystal with a gap a charged one may cost less.", "The values leave out spin–orbit coupling.", "The remaining notes are on the crystal's structure and ground state.", "The ground state's two gaps alone don't show whether spin–orbit coupling has inverted the bands.", "Without spin–orbit coupling, the gap in r²SCAN+rVV10 of a compound of Pb, Bi or Po can be far wider than the real one, as it is in PbTe and Bi₂Te₃.", "With spin–orbit coupling a gap in r²SCAN+rVV10 is usually too narrow, unless the bands are inverted, so it needn't be nearer the real one than the gap without."], "structure": {"cell": {"a": 17.148, "b": 4.23, "c": 5.072}, "sites": [["Bi", "4c", 0.0339, 0.25, 0.1787], ["In", "4c", 0.1736, 0.25, 0.8631], ["Se", "4c", 0.3196, 0.25, 0.0341]], "relaxed_in": "r²SCAN+rVV10", "starting_structure": "a guess, made by putting other elements into another crystal's structure, and relaxing or resizing it with learned potentials"}, "values": {"energy_to_exchange_two_nearby_atoms_eV": 2.38}, "ground_state": {"method": "r²SCAN+rVV10", "program": "dft", "energy_above_hull_meV_per_atom": 0, "magnetic_order": "none"}, "notes_on_the_results": {"notes": ["The cheapest pair that stays exchanged is Bi–In (4.15 Å), whose exchange takes 2.38 eV.", "The mean distance to the atoms that were nearest to each site goes from 2.97 to 2.82 Å with In on Bi's site (2 Bi and 1 In) and from 2.73 to 2.90 Å with Bi on In's site (1 Bi and 3 Se, which end at 2.81 to 3.06 Å). One In atom moves by 0.8 Å.", "The crystal's gap in r²SCAN+rVV10 is 0.84 eV, and the swap leaves no level deep in it, and no free electrons or holes.", "A learned potential (PET-OMat) gave DFT its first guesses, and found no other low minimum by pushing the atoms around this pair, leaving aside any in which it goes back. Also relaxed: Bi–In (4.22 Å), 0.06 eV higher. Bi–In (2.88 Å) doesn't count, since on relaxing one of the two atoms goes back to its own site. But the exchange of Bi–In (2.88 Å) then leaves another defect, with an atom of In 3.7 Å from the nearest In site. That takes only about 1.9 eV, on the relaxation's k-points and with no further check, so the crystal may disorder more easily than its swap suggests."]}, "run_times": {"this_property": ["The learned potential PET-OMat, relaxations of a supercell with an antisite pair, 2 runs (72 atoms): 34 s (1 defect position) and 44 s (2 defect positions) on 16 vCPUs (AMD EPYC).", "r²SCAN+rVV10 relaxation in a fixed cell, 4 runs (72 atoms, 8 k-points): from 2.1 min (5 steps) to 4.9 min (18 steps) on 16 vCPUs (Intel Xeon), summing to 12 min.", "r²SCAN+rVV10 single point, 8 runs (72 atoms): from 1.8 min (8 k-points, spin-polarised) to 5.7 min (24 k-points) on 16 vCPUs (Intel Xeon), summing to 26 min.", "r²SCAN+rVV10 single point, 2 runs (12 atoms): 19 s (48 k-points) and 39 s (144 k-points) on 4 vCPUs (Intel Xeon).", "Together these used 10 vCPU-hours.", "Its runs, timed or not, include those on the perfect crystal."]}}